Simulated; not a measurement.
{"capacitor": "A film of polar (Pca2₁) ZrO₂ (001), 8 cation planes thick, at the polar bulk's lattice, between Si-ended NiSi₂(001) electrodes", "model": "It's a periodic stack at 0 K, which starts as one domain with abrupt, coherent interfaces, though the search may move their outermost anions. One slab of the electrode joins the film's top to the next image's bottom, which shorts the capacitor. The cell's area is 26.7 Å², each plane has 2 of the film's cations, and the electrodes are strained onto it. Unless a change is named, the film starts stoichiometric, with each face ending in half of a plane of O, one for each outermost cation. Polarisation is counted from the cubic fluorite's, with every O kept between its two planes of cations.", "method": "Plane-wave PAW DFT in VASP 6.6.1 at 520 eV, with 6 irreducible k-points, Gaussian smearing of 0.15 eV and no spin. For each face the learned potential PET-MAD proposed structures, from a basin-hopping search of the registry and the outermost atoms' places, at one orientation of the electrode. Where it found several low ones, they were ranked by three DFT steps each, in a film of 6 cation planes whose middle was held as in the bulk. The whole stack's atoms and its third cell vector were then relaxed in r²SCAN+rVV10, with PET-MAD proposing the steps. Every other method is a single point on that structure. A barrier is the distance from the Fermi level to the film's band edge, extrapolated to its outermost cations along the straight line of the electrostatic potential at its middle's atoms, whose slope is the field. In a polar (001) fluorite that line is fitted with a tail from each face, which falls to 31% a plane, so its field is the one that the middle would have without the faces' distortions. r²SCAN+rVV10's edges are those of a crystal that repeats the film's middle, on a Γ-centred mesh and without spin–orbit coupling. Each other method's edges are those, moved by its difference from r²SCAN+rVV10 in the bulk. r²SCAN+rVV10, PBEsol, LDA and RPBE, whose gaps are too small, are each self-consistent in the whole stack. The values with HSE06's edges keep r²SCAN+rVV10's potential and Fermi level in the stack. The polarisation is the Berry phase of the crystal that repeats the middle, and the displacement field adds the electrons' response to the film's field, by PBEsol's optical permittivity. A layer's offset is null where it lacks a fifth or more of the bulk's anions. A contact is a pair within 1.2 times the sum of its covalent radii, and isn't a bond where anions lie between two metals.", "known_errors": "These ideal interfaces miss our marks against measured ones, which are rough, oxidised and full of defects. Our 52 barriers with HSE06's edges are a mean of 0.6 eV (28%) off, counting three that we couldn't calculate as wholly wrong, and their changes between electrodes 0.47 eV (94%), with 71% of signs right. In GaN the Fermi level always came out too near the valence band, by up to 1.2 eV. In our own tests, HSE06 in the whole stack differed from its edges alone by a mean of 0.15 eV, and by up to 0.7 (25%). An electrode twice as thick moved two stacks' barriers by up to 0.07 eV (3%), and Quantum ESPRESSO matched VASP's PBEsol barriers to a mean of 0.01 eV (under 1%). The barriers' changes on switching also miss our mark. Eight are a mean of 0.7 eV (130%) from measured ones, which is worse than guessing no change. SrRuO₃'s screening length on BaTiO₃ is 2.1 and 3.4 times two measured ones. An electrode twice as thick moved two stacks' changes by 0.05 eV (14 and 10%). Faces of nearly the same energy can have very different barriers, and the search can miss a lower one. Between HfO₂, Hf₀.₅Zr₀.₅O₂ and ZrO₂ on one electrode, beyond the usual shift between those films, 30% of the barriers differed by over 0.25 eV (14% of their mean), and the worst by 2.5 eV, which can reverse the change on switching. So such a difference may come from the face that was found, and not from the film or electrode.", "numerical_checks": "The relaxation took 5 DFT points, and left a largest force of 0.026 eV/Å. With the faces' tails fitted, r²SCAN+rVV10's voltage across the film, as the top's barrier less the bottom's, is -0.10 V, where a plain line gives -0.18. A single point with spin ended with no moment over 0.05 µB. A finer k-mesh moves PBEsol's barriers by up to 0.040 eV (1.0% of its gap), and the voltage across the film from 0.011 to -0.024 V.", "doubts": ["The electrode is strained by up to 5.8%."], "the_film's_bulk": {"lattice": "stress-free", "atoms_in_its_cell": 12, "that_cell's_r²SCAN+rVV10_edges_A": [5.269, 5.059, 5.081], "angles_deg": [90.0, 90.0, 90.0], "gaps_eV": {"r²SCAN+rVV10": 4.39, "PBEsol": 3.83, "LDA": 3.79, "RPBE": 3.93, "TASK": 5.1, "HSE06": 5.53}, "the_polar_phase's_r²SCAN+rVV10_polarisation_across_the_film_uC_per_cm2": 54.3, "its_PBEsol_optical_permittivity": 5.43}, "the_electrodes": {"crystal": "fluorite-type NiSi₂", "face": "Si-ended NiSi₂(001)", "r²SCAN+rVV10_bulk_a_b_c_A": [5.373, 5.373, 5.373], "principal_strains_to_fit_the_film_percent": [-1.9, -5.8], "atomic_planes": 7, "atoms_in_its_first_plane": {"Si": 4}}, "on_switching": {"about": "The downward state is the upward one inverted. Each polarity has its own lowest interfaces, so these include any change in their bonding or registry, which a real electrode may not follow. The effective screening length is ε₀ times the barrier's change over the displacement field's, and is negative where that bonding outweighs the imperfect screening.", "either_electrode": {"electron_barrier_with_the_polarisation_pointing_away_less_towards_it_eV": {"r²SCAN+rVV10": 0.1, "PBEsol": -0.01, "LDA": -0.04, "RPBE": 0.01, "the_methods_agree_in_sign": "too close to tell", "PBEsol_on_a_finer_k-mesh": 0.02}, "r²SCAN+rVV10_effective_screening_length_A": 0.008}}, "polarised_upwards": {"outcome": "It stays polar, with 99% of the bulk's polarisation across its middle.", "between_the_outermost_cation_planes_A": 17.78, "barriers_at_the_bottom_and_top_eV": {"HSE06's edges on r²SCAN+rVV10's line-up": {"for_electrons": [1.6, 1.5], "for_holes": [3.91, 4.01]}, "r²SCAN+rVV10": {"for_electrons": [1.19, 1.09], "for_holes": [3.18, 3.28]}, "PBEsol": {"for_electrons": [0.94, 0.95], "for_holes": [2.87, 2.86]}, "LDA": {"for_electrons": [0.88, 0.92], "for_holes": [2.89, 2.85]}, "RPBE": {"for_electrons": [1.01, 1.0], "for_holes": [2.9, 2.91]}, "PBEsol_on_a_finer_k-mesh": {"for_electrons": [0.94, 0.91], "for_holes": [2.87, 2.9]}}, "upward_field_in_the_film_MV_per_cm": {"r²SCAN+rVV10": -0.6, "PBEsol": 0.1, "LDA": 0.2, "RPBE": -0.1}, "r²SCAN+rVV10_in_the_middle": {"upward_polarisation_of_its_structure_at_no_field_uC_per_cm2": 53.9, "upward_displacement_field_uC_per_cm2": 53.6, "strain_across_the_film_percent": -0.1}, "r²SCAN+rVV10_cation_planes_from_the_bottom": {"height_A": [0.0, 2.52, 5.07, 7.61, 10.15, 12.69, 15.21, 17.78], "cations'_offset_above_their_layer's_anions_A": [null, 0.28, 0.29, 0.29, 0.29, 0.3, 0.28, null], "that_offset_in_the_bulk_A": [0.29, 0.29, 0.29, 0.29, 0.29, 0.29, 0.29, 0.29], "states_at_the_Fermi_level_per_eV_and_cation": [0.039, 0.0025, 0.00015, 1.6e-05, 4.7e-05, 0.00066, 0.0082, 0.11], "cations'_mean_Bader_charge_e": [2.58, 2.68, 2.68, 2.68, 2.68, 2.68, 2.67, 2.31]}, "r²SCAN+rVV10_interfaces": {"bottom": {"outermost_cations_to_the_electrode's_first_plane_A": 2.85, "that_plane's_buckling_A": 0.07, "outermost_non-metals'_heights_beyond_those_cations_A": {"O": [1.24, 1.25]}, "contacts_from_the_film_to_the_electrode": [{"pair": "O–Si", "per_nm2": 7.5, "shortest_and_mean_A": [1.67, 1.67]}, {"pair": "Zr–Si", "per_nm2": 15.0, "shortest_and_mean_A": [3.03, 3.15]}], "Bader_charge_of_the_electrode's_nearer_half_e_per_nm2": 4.02, "outermost_non-metals'_mean_Bader_charges_e": {"O": -1.5}, "search": "PET-MAD relaxed 192 structures, and DFT tried 2. In J/m² over the chosen one they had 0.00, 0.05 in r²SCAN+rVV10, roughly, and 0.00, 0.10 on PET-MAD."}, "top": {"outermost_cations_to_the_electrode's_first_plane_A": 2.28, "that_plane's_buckling_A": 0.03, "outermost_non-metals'_heights_beyond_those_cations_A": {"O": [0.57, 0.58]}, "contacts_from_the_film_to_the_electrode": [{"pair": "O–Si", "per_nm2": 7.5, "shortest_and_mean_A": [1.72, 1.72]}, {"pair": "Zr–Si", "per_nm2": 30.0, "shortest_and_mean_A": [2.81, 2.93]}], "Bader_charge_of_the_electrode's_nearer_half_e_per_nm2": 1.85, "outermost_non-metals'_mean_Bader_charges_e": {"O": -1.5}, "search": "PET-MAD relaxed 192 structures, and DFT tried 3. In J/m² over the chosen one they had 0.00, 0.22, 0.04 in r²SCAN+rVV10, roughly, and 0.00, 0.11, 0.22 on PET-MAD."}}, "r²SCAN+rVV10_structure": {"formula": "O32Zr16Si16Ni6", "cell_A": [[0.0, 5.059, 0.0], [-5.269, 0.0, 0.0], [-0.135, 2.532, 31.288]], "atoms_x_y_z_A": "Si -3.60 3.80 -5.61; Si -0.96 3.79 -5.60; Si -0.93 1.25 -5.54; Si -3.57 1.29 -5.54; Ni -2.29 5.01 -4.17; Ni -4.91 2.58 -4.17; Si -1.42 3.33 -2.89; Si -4.07 4.28 -2.88; Si -3.22 1.60 -2.82; Si -0.60 0.94 -2.82; O -1.36 3.62 -1.25; O -3.99 3.98 -1.24; Zr -2.81 2.64 0.00; Zr -0.18 4.95 0.00; O -4.54 1.61 0.67; O -1.91 0.92 0.67; O -3.89 3.99 1.26; O -1.25 3.59 1.26; Zr -2.48 4.98 2.52; Zr -5.11 2.60 2.52; O -3.34 1.62 3.23; O -0.70 0.90 3.23; O -4.05 3.98 3.79; O -1.42 3.60 3.79; Zr -2.80 2.62 5.07; Zr -0.17 4.97 5.07; O -4.58 1.62 5.76; O -1.94 0.90 5.76; O -3.86 3.99 6.33; O -1.23 3.60 6.33; Zr -2.48 4.97 7.61; Zr -5.11 2.61 7.61; O -3.33 1.62 8.30; O -0.70 0.90 8.30; O -4.05 3.99 8.87; O -1.41 3.60 8.87; Zr -2.80 2.61 10.15; Zr -0.17 4.97 10.15; O -4.59 1.63 10.83; O -1.95 0.89 10.83; O -3.87 3.99 11.42; O -1.23 3.60 11.42; Zr -2.47 4.96 12.69; Zr -5.10 2.62 12.69; O -3.31 1.64 13.35; O -0.67 0.88 13.35; O -4.03 4.00 13.97; O -1.40 3.59 13.97; Zr -2.81 2.58 15.21; Zr -0.17 5.00 15.21; O -1.96 0.86 15.84; O -4.60 1.66 15.85; O -3.88 4.01 16.54; O -1.25 3.58 16.54; Zr -2.40 4.85 17.78; Zr -5.03 2.74 17.78; O -0.91 1.12 18.35; O -3.55 1.41 18.36; Si -3.70 3.82 20.04; Si -1.06 3.77 20.04; Si -0.99 1.29 20.06; Si -3.63 1.24 20.07; Ni -2.39 2.52 21.42; Ni -5.02 0.02 21.43; Si -1.07 3.79 22.85; Si -3.71 3.80 22.85; Si -3.70 1.28 22.90; Si -1.07 1.27 22.90; Ni -5.03 2.57 24.28; Ni -2.39 5.03 24.28"}}, "notes_on_the_results": {"doubts": ["In this stack, the bottom electrode's plane 1, counted from the film, rearranged, with atoms 0.6 Å (rms) from its crystal's sites."]}, "run_times": ["r²SCAN+rVV10 relaxation of the film's bulk crystal in VASP (12 atoms): 608 s on 32 vCPUs (AMD EPYC).", "r²SCAN+rVV10, PBEsol, LDA, RPBE, TASK band edges of the film's bulk crystal in VASP (12 atoms): 92 s on 32 vCPUs (AMD EPYC).", "HSE06 band edges of the film's bulk crystal in VASP (12 atoms): 2,387 s on 32 vCPUs (AMD EPYC).", "r²SCAN+rVV10 Berry phases and PBEsol optical permittivity of the film's bulk crystal in VASP (12 atoms): 736 s on 32 vCPUs (AMD EPYC).", "r²SCAN+rVV10 relaxation of an electrode's bulk crystal in VASP (12 atoms): 1,356 s on 16 vCPUs (AMD EPYC).", "search for an interface's structure with the learned potential PET-MAD, 2 runs (46 atoms): 241 to 273 s each on 32 vCPUs (Intel Xeon).", "first relaxation of a capacitor with the learned potential PET-MAD, 5 runs (58 to 70 atoms): 9 to 20 s each on 8 vCPUs (AMD EPYC, Intel Xeon).", "r²SCAN+rVV10 relaxation of a capacitor in VASP, with steps from PET-MAD, 5 runs (58 to 70 atoms): 532 to 1,242 s each on 32 vCPUs (AMD EPYC, Intel Xeon).", "r²SCAN+rVV10 single point of a capacitor in VASP, with Bader charges by critic2 (70 atoms): 491 s on 32 vCPUs (AMD EPYC).", "PBEsol, LDA, RPBE single points of a capacitor in VASP (70 atoms): 1,542 s on 32 vCPUs (AMD EPYC).", "PBEsol single point of a capacitor in VASP (70 atoms): 339 s on 32 vCPUs (AMD EPYC).", "r²SCAN+rVV10 single point of a capacitor with spin in VASP (70 atoms): 822 s on 32 vCPUs (AMD EPYC).", "single points of a capacitor in VASP, with no result: 489 s on 32 vCPUs (Intel Xeon).", "r²SCAN+rVV10 band edges and Berry phase of a crystal that repeats the film's middle in VASP (12 atoms): 131 s on 32 vCPUs (AMD EPYC)."]}